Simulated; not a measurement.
{"formula": "Tl2Ag2ZrSe4", "space_group": "C2/m", "property": "refractive index and optical absorption", "method": {"name": "r²SCAN+rVV10 by independent particles, moved to HSE06's gap, without excitons, local fields, phonons or spin–orbit coupling", "program": "dft", "known_error": "In our tests on 54 crystals with direct gaps over 1.2 eV, it missed the refractive index measured below the gap by 3% on average, while Abbe numbers were about a quarter too high, and absorption near the edge was often only half the measured."}, "notes": ["If p, d or f levels of Tl form a band edge, spin–orbit coupling mixes them, which can brighten a weak or forbidden transition, though not one that parity forbids, and can shrink the spread between polarisations.", "The onsets share the error of HSE06's gap. In our tests on nine compounds of Cu with an early transition metal, HSE06 was usually too wide, by 0.3 eV on average, and in two such oxides of Ag it was within 0.25.", "The remaining notes are on the crystal's structure and ground state.", "r²SCAN+rVV10 puts Cu's and Ag's filled d levels too high, so such a compound's gap is typically 0.6 to 1.1 eV too narrow, and can close."], "caution": "Some of these results are doubtful; see the notes after them.", "structure": {"cell": {"a": 15.23, "b": 4.007, "c": 7.853, "beta": 111.12}, "sites": [["Tl", "4i", 0.1391, 0, 0.5794], ["Ag", "4i", 0.3197, 0, 0.0308], ["Zr", "2a", 0, 0, 0], ["Se", "4i", 0.1899, 0, 0.2047], ["Se", "4i", 0.4961, 0, 0.2361]], "relaxed_in": "r²SCAN+rVV10", "starting_structure": "a calculated one from the Alexandria database"}, "values": {"refractive_index_at_long_wavelengths": 3.29, "electronic_permittivity": 10.8, "refractive_index_at_589_nm": 4.35, "refractive_index_at_589_nm_by_polarisation": {"perpendicular to the ab plane": 3.89, "along b": 3.94, "along a": 5.13}, "birefringence_at_long_wavelengths": 0.286, "birefringence_at_589_nm": 1.244, "abbe_number": null, "onset_of_direct_absorption_at_1_per_μm_eV": 1.12, "onset_above_band_gap_eV": 0.22, "onset_of_direct_absorption_at_10_per_μm_eV": 2.11, "direct_absorption_at_589_nm_per_μm": 9.8, "efficiency_of_an_ideal_solar_cell_0.5_μm_thick_by_direct_absorption_percent": 23.6}, "ground_state": {"method": "r²SCAN+rVV10", "program": "dft", "energy_above_hull_meV_per_atom": 18, "magnetic_order": "none"}, "notes_on_the_results": {"notes": ["Every transition is moved up by 0.41 eV, which makes the least direct gap 1.03 eV, as in HSE06. The band gap in HSE06 is 0.89 eV, and without phonons nothing is absorbed between the two.", "The transition across r²SCAN+rVV10's least direct gap, at Γ, is weak: its Kane energy 2|p|²/m is 0.27 eV, as a mean over polarisations. The first transition at that point whose mean Kane energy is 1 eV or more lies 1.51 eV higher.", "Some polarisation reaches 1 per μm at 1.05 eV, and at 1.76 eV all of them do, a spread of 0.71 eV. The first polarisation lies along b and the last perpendicular to the ab plane, 90° apart.", "Up to 8 eV, the mean ε₂, smoothed by 0.1 eV, has a peak of 13 at 2.6 eV.", "Light of 589 nm lies above the direct gap, so the index there is the real part of a complex one, which we haven't tested and which can change fast with the wavelength. The mean index rises by 0.0832 from 656 to 486 nm, for an Abbe number of 40.3, which doesn't count, since the crystal absorbs at or near those wavelengths.", "Sunlight (AM1.5G) offers 52.1 mA/cm² above the band gap of 0.89 eV, of which a film 500 nm thick on a mirror, with no reflection at its front, absorbs 42.5 by direct transitions. With only the radiative loss of a perfect absorber with that gap, a film's efficiency would be 23.6%."]}, "run_times": {"this_property": ["HSE06 single point with band energies (9 atoms, 80 k-points, bands at 4 k-points): 42 s on 16 vCPUs (Intel Xeon).", "HSE06 single point (9 atoms, 80 k-points): 58 s on 16 vCPUs (Intel Xeon).", "r²SCAN+rVV10 single point with independent-particle optics (9 atoms, 160 k-points, 80-point k-mesh for the optics, 117 bands, k·p interpolation between the k-points): 88 s on 4 vCPUs (Intel Xeon).", "r²SCAN+rVV10 single point with independent-particle optics (9 atoms, 160 k-points, 1 k-point for the optics, 19 empty bands): 54 s on 4 vCPUs (Intel Xeon).", "Together these used 36 vCPU-minutes."]}}